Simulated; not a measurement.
{"material": "amorphous Al₃₈Ca₃₄Si₂₈ oxide", "family": "silicate glasses and oxynitrides", "design": {"base": "Al", "second": "Si", "second_percent": 28, "third": "Ca", "third_percent": 34, "fourth": null, "fourth_percent": 0, "nitrogen": 0}, "nominal_atomic_percent": {"Al": 15.38, "Ca": 13.77, "O": 59.51, "Si": 11.34}, "method": "One cell of this glass, which learned potentials quenched from the melt and DFT then relaxed. One cell's values scatter about the glass's. Springs kept the hot anions from pairing. So fast a quench leaves more disorder than a real glass has, and the composition may really crystallise or unmix. VASP then calculated the cells in r²SCAN+rVV10 at one k-point, without spin. A cell counts as relaxed if no force is over 0.15 eV/Å. A learned potential proposes how the ions follow a strain or a field, and directions in which it slides are pinned. That can leave one cell's modulus a fifth too high. The moduli are Voigt's averages, an upper bound. Neighbours are counted within 1.32 times the cation's usual distance to its three nearest anions, and their means are over the cations. The mean bond length averages each kind of bond's median. The formation energy is from the elements' crystals and molecules, whose runs had their own cutoff and k-meshes, with no correction. The electrons' responses are plain r²SCAN's. The spectrum is of independent electrons on a finer mesh, with the empty bands raised by HSE06's shift. Tauc's line is fitted where α is 30,000 to 200,000 per cm, and no gap is given where it ends well below the cells' lowest transitions. The index is at 633 nm, from ε∞ in a finite field, with that spectrum's dispersion.", "check_against_measurements": {"summary": "Against measurements on dense films and bulk glasses of oxides and oxynitrides, this method's mean error, and its root-mean-square error in a change, were: density 1% low and 5% (45 cases); Young's modulus 18% low and 21% (29 cases); index 1% high and 3% (34 cases); dielectric constant κ 3% low and 37% (76 cases); Tauc gap 13% low and 23% (31 cases, and 1 with no value). Over amorphous materials of all sorts, they were 1% high and 2% for 50 bond lengths, and 1% high and 13% for 53 coordination numbers. No formation energy or thermal conductivity was compared.", "properties": {"density": {"bar": "met", "least_change_taken_as_resolved": "12%"}, "Young's modulus": {"bar": "missed, with an error in a change of 21% (23% among films), against a bar of 11% and 64% for predicting no change", "least_change_taken_as_resolved": "26%"}, "refractive index": {"bar": "missed, with an error in a change of 4.1% among films, against a bar of 3.5% and 19% for predicting no change", "least_change_taken_as_resolved": "7%"}, "dielectric constant κ": {"bar": "missed, with an error in a change of 37% (45% among films), against a bar of 15% and 90% for predicting no change", "least_change_taken_as_resolved": "45%"}, "Tauc gap": {"bar": "missed, with an error in a change of 23%, against a bar of 9% and 39% for predicting no change", "least_change_taken_as_resolved": "26%"}, "mean bond length": {"bar": "missed, with an error in a change of 2.7% among films, against a bar of 2% and 22% for predicting no change", "least_change_taken_as_resolved": "4%"}, "mean coordination number": {"bar": "missed, with an error in a change of 13% (15% among films), against a bar of 10% and 69% for predicting no change", "least_change_taken_as_resolved": "17%"}}}, "atoms_in_the_cell": {"Al": 16, "Ca": 14, "O": 62, "Si": 12}, "density_g_per_cm3": 2.769, "youngs_modulus_gpa": 93.199, "mean_coordination": 4.786, "mean_bond_length_angstrom": 1.988, "formation_energy_ev_per_atom": -3.217, "static_dielectric_constant": 7.5, "refractive_index": 1.623, "tauc_gap_ev": 5.942, "bulk_modulus_gpa": 69.881, "shear_modulus_gpa": 36.471, "electronic_dielectric_constant": 2.594, "hse06_gap_between_levels_at_gamma_ev": 5.509, "failures": [], "structure_from_the_learned_potential": {"cubic_cell_side_angstrom": 11.195, "positions_angstrom": {"Al": [[7.631, 3.831, 8.102], [3.066, 2.106, 2.357], [4.305, 7.684, 4.239], [6.042, 1.454, 9.229], [9.118, 1.527, 9.393], [3.461, 1.109, 10.599], [3.608, 6.212, 10.667], [1.712, 0.327, 5.134], [5.951, 1.714, 6.392], [0.455, 5.031, 5.081], [10.619, 7.943, 1.477], [7.031, 0.105, 4.452], [9.742, 6.985, 3.686], [5.381, 6.202, 8.115], [8.942, 4.227, 10.953], [0.73, 2.409, 3.543]], "Ca": [[7.082, 6.058, 2.219], [10.067, 10.8, 3.262], [4.209, 10.633, 2.765], [8.901, 3.201, 4.909], [6.514, 5.324, 5.313], [3.476, 4.875, 3.258], [1.217, 8.422, 4.275], [0.407, 4.88, 1.602], [9.887, 10.614, 6.55], [0.509, 2.307, 7.263], [4.913, 9.217, 10.213], [7.473, 8.508, 5.343], [8.561, 9.9, 10.711], [6.504, 1.039, 0.833]], "O": [[4.572, 2.989, 2.668], [9.512, 3.188, 1.019], [7.384, 4.839, 0.214], [8.15, 10.674, 1.647], [4.856, 5.167, 0.124], [10.112, 1.012, 10.823], [5.127, 8.603, 5.501], [3.383, 8.494, 2.914], [7.456, 1.598, 5.355], [10.159, 8.629, 3.057], [2.246, 4.753, 5.269], [8.777, 3.34, 9.418], [2.116, 6.289, 2.284], [2.301, 1.178, 3.652], [4.657, 1.332, 7.811], [8.145, 6.651, 4.25], [2.224, 0.842, 6.801], [7.504, 8.116, 1.475], [6.686, 7.135, 7.396], [10.215, 8.096, 10.923], [8.064, 4.404, 6.574], [8.654, 8.873, 7.334], [5.684, 10.027, 1.082], [10.97, 3.947, 3.892], [0.273, 1.668, 5.101], [6.988, 8.874, 9.443], [0.676, 2.981, 0.064], [6.144, 1.13, 3.189], [5.038, 0.418, 10.252], [6.818, 2.303, 7.857], [2.142, 5.21, 10.816], [3.057, 2.769, 10.184], [5.974, 2.794, 10.501], [1.895, 3.374, 2.492], [11.106, 6.639, 4.739], [5.173, 2.829, 5.217], [0.454, 10.276, 5.056], [6.983, 3.804, 3.522], [3.232, 10.334, 4.957], [5.68, 11.119, 5.759], [2.942, 7.175, 5.256], [3.946, 10.06, 7.488], [4.527, 5.566, 6.686], [1.031, 3.981, 8.869], [6.299, 4.855, 8.967], [2.097, 6.041, 7.541], [6.43, 9.728, 3.509], [5.203, 6.341, 3.658], [11.157, 4.649, 6.751], [2.605, 0.226, 9.332], [8.646, 6.877, 9.151], [11.057, 1.483, 2.186], [7.622, 0.705, 9.843], [4.354, 6.938, 9.265], [9.983, 1.143, 7.962], [11.195, 6.582, 8.783], [10.049, 6.366, 2.056], [10.161, 5.435, 10.784], [3.387, 7.718, 0.367], [1.105, 8.546, 1.584], [3.366, 0.921, 1.135], [8.54, 10.466, 4.806]], "Si": [[4.471, 10.008, 5.94], [10.054, 6.792, 9.928], [3.322, 0.355, 7.896], [6.978, 9.534, 1.966], [2.998, 5.867, 6.214], [10.645, 2.062, 0.726], [7.747, 7.993, 8.329], [2.503, 7.736, 1.716], [6.048, 4.396, 10.587], [1.796, 3.715, 10.308], [0.706, 5.363, 8.008], [5.824, 2.681, 3.715]]}}, "structure_relaxed_by_dft": {"cubic_cell_side_angstrom": 11.167, "positions_angstrom": {"Al": [[7.609, 3.783, 8.056], [3.152, 2.124, 2.36], [4.32, 7.685, 4.248], [6.025, 1.421, 9.179], [9.097, 1.495, 9.356], [3.447, 1.121, 10.566], [3.589, 6.193, 10.638], [1.708, 0.333, 5.102], [5.791, 1.778, 6.365], [0.473, 5.02, 5.049], [10.579, 7.938, 1.489], [6.946, 0.113, 4.415], [9.73, 6.98, 3.697], [5.373, 6.168, 8.096], [8.918, 4.19, 10.92], [0.775, 2.404, 3.499]], "Ca": [[7.09, 6.022, 2.224], [10.025, 10.809, 3.307], [4.181, 10.614, 2.751], [8.892, 3.227, 4.824], [6.521, 5.338, 5.31], [3.561, 4.834, 3.291], [1.246, 8.405, 4.272], [0.449, 4.884, 1.611], [9.934, 10.508, 6.591], [0.477, 2.313, 7.214], [4.893, 9.165, 10.192], [7.475, 8.52, 5.35], [8.528, 9.874, 10.69], [6.432, 1.032, 0.833]], "O": [[4.657, 2.99, 2.666], [9.446, 3.121, 1.007], [7.362, 4.813, 0.2], [8.13, 10.663, 1.662], [4.826, 5.128, 0.104], [10.099, 0.975, 10.774], [5.133, 8.6, 5.527], [3.394, 8.477, 2.921], [7.188, 1.785, 5.095], [10.107, 8.633, 3.07], [2.25, 4.737, 5.255], [8.746, 3.303, 9.378], [2.167, 6.248, 2.318], [2.342, 1.168, 3.627], [4.578, 1.387, 7.792], [8.139, 6.655, 4.271], [2.178, 0.837, 6.775], [7.523, 8.088, 1.473], [6.683, 7.088, 7.367], [10.186, 8.067, 10.905], [8.065, 4.353, 6.533], [8.663, 8.811, 7.337], [5.672, 9.978, 1.086], [10.969, 3.946, 3.844], [0.292, 1.669, 5.049], [6.964, 8.834, 9.417], [0.658, 2.974, 0.065], [6.038, 1.06, 3.13], [5.001, 0.381, 10.176], [6.798, 2.25, 7.779], [2.108, 5.214, 10.788], [3.055, 2.786, 10.156], [5.954, 2.756, 10.451], [1.948, 3.37, 2.474], [11.103, 6.635, 4.734], [5.035, 2.914, 5.199], [0.452, 10.25, 5.032], [6.996, 3.843, 3.513], [3.214, 10.294, 4.957], [5.644, 11.134, 5.773], [2.961, 7.164, 5.264], [3.92, 10.062, 7.503], [4.526, 5.532, 6.675], [1.002, 3.966, 8.841], [6.282, 4.809, 8.922], [2.093, 6.018, 7.533], [6.443, 9.674, 3.526], [5.23, 6.357, 3.658], [11.122, 4.643, 6.711], [2.532, 0.269, 9.323], [8.602, 6.817, 9.16], [11.053, 1.461, 2.173], [7.598, 0.678, 9.798], [4.352, 6.916, 9.242], [9.95, 1.121, 7.914], [11.148, 6.579, 8.751], [10.038, 6.353, 2.073], [10.148, 5.393, 10.768], [3.383, 7.695, 0.373], [1.105, 8.491, 1.615], [3.407, 0.932, 1.127], [8.489, 10.588, 4.896]], "Si": [[4.449, 9.996, 5.956], [10.023, 6.755, 9.922], [3.261, 0.379, 7.894], [6.974, 9.501, 1.969], [3.001, 5.845, 6.208], [10.615, 2.029, 0.715], [7.731, 7.939, 8.319], [2.518, 7.7, 1.736], [6.027, 4.36, 10.547], [1.776, 3.71, 10.28], [0.688, 5.352, 7.98], [5.908, 2.634, 3.791]]}}, "run_times": ["melt and quench on the learned potential PET-MAD-S 1.6 (with VASP's single points, to correct its pressure), 6 runs (96 to 104 atoms): 3,024 to 3,681 s each on 4 vCPUs (Intel Xeon).", "r²SCAN+rVV10 relaxation in VASP, 6 runs (96 to 104 atoms): 297 to 1,062 s each on 16 vCPUs (AMD EPYC, Intel Xeon).", "r²SCAN response to a field in VASP, 4 runs (96 to 104 atoms): 676 to 2,021 s each on 16 vCPUs (AMD EPYC, Intel Xeon).", "r²SCAN+rVV10 force constants in VASP, 4 runs (96 to 104 atoms): 304 to 639 s each on 16 vCPUs (AMD EPYC, Intel Xeon).", "r²SCAN+rVV10 elastic constants in VASP, 6 runs (96 to 104 atoms): 616 to 1,332 s each on 16 vCPUs (AMD EPYC, Intel Xeon).", "HSE06 levels in VASP, 4 runs (96 to 104 atoms): 137 to 198 s each on 16 vCPUs (AMD EPYC, Intel Xeon).", "r²SCAN optical spectrum in VASP, 4 runs (96 to 104 atoms): 603 to 1,067 s each on 16 vCPUs (AMD EPYC)."]}